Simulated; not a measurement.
{"title": "CH₃* → CH₂* + H*, at the two atoms of one dimer (Si–CH₃ and Si–H) on Si₀.₅Ge₀.₅(001)-2×1, strained to the lattice of Si (−2.0%)", "sort": "decomposition of an adsorbed fragment", "process": "epitaxy on Si₀.₅Ge₀.₅ from the vapour, or its doping, pretreatment or contamination", "equation": "CH₃* → CH₂* + H*", "surface": "Si₀.₅Ge₀.₅(001)-2×1, strained to the lattice of Si (−2.0%): rows of dimers, eight to a cell. It is clean but for the reacting site. The site is the two atoms of one dimer (Si and Si), of which the first bears CH₃ and the second H. In the equation, * marks a group on the surface.", "series": [{"series": "decomposition of an adsorbed fragment, as the reaction changes (crystal: Si₀.₅Ge₀.₅; face: (001)-2×1; cover of the other sites: none; site: the two atoms of one dimer; other atom's group: H; strain: that of growth on Si)", "what_changes": "the reaction", "here": "CH₃* → CH₂* + H*, at the two atoms of one dimer (Si–CH₃ and Si–H)"}, {"series": "decomposition of an adsorbed fragment, as the crystal changes (reaction: CH₃* → CH₂* + H*; face: (001)-2×1; cover of the other sites: none; other atom's group: H; strain: that of growth on Si; at the two atoms of one dimer (Si–CH₃ and Si–H))", "what_changes": "the crystal", "here": "Si₀.₅Ge₀.₅"}], "method": {"slab": "The slab has 7 atomic layers, and was built, before its strain, at the weighted mean of the r²SCAN+rVV10 lattice constants of Si and Ge. Its atoms are in one fixed random arrangement, apart from the site's, and other arrangements would give other values. Its lowest two layers are held, as is the underside's ending of H. The top's reconstruction and cover were chosen, and weren't tested against others. For this record DFT relaxed all but the 64 held atoms of the slab's 149 (Ge₅₅Si₅₇CH₃₆), in a periodic cell of 15.37 by 15.37 Å at 90° (2.36 nm²) that is 25 Å high.", "dft": "Plane-wave PAW DFT in our DFT code, with a cutoff of 510 eV (around which the plane waves fade out), the single k-point (0.25, 0.25), Gaussian smearing of 0.02 eV and a dipole correction. Structures were converged on r²SCAN+rVV10's own forces, to 0.03 eV/Å unless a doubt says otherwise, by our optimiser, in which a learned potential only chooses the next point. Each energy is then a single point with a search for lower electronic states, magnetic ones included. The values in HSE06-D3(BJ), rev-vdW-DF2 and RPBE are such single points on r²SCAN+rVV10's structures, and not those methods' own minima or saddles. RPBE has no dispersion term, so can put a state that dispersion binds, as it does a large adsorbed molecule, far too high.", "search": "Paths were searched with the potential PET-MAD (PET-MAD-S 1.6, learned from r²SCAN without spin), with D3(BJ) added. From 13 choices of reacting atoms it relaxed 298 poses with the bonds half made, tried to climb from 25 of them to saddles, and drove the bonds from 30 other starts, and found 31 paths, repeats included. The choices were of these sorts: the group's H moves to a surface Ge atom that is two bonds from its site, and its C atom bonds to a surface Si atom that is bonded to its site; the group's H moves to a surface Ge atom that is two bonds from its site, and its C atom bonds to a surface Si atom that is two bonds from its site; the group's H moves to a surface Ge atom that is two bonds from its site, and its C atom bonds to a surface Si atom that is three or more bonds from its site; the group's H moves to a surface Si atom that is two bonds from its site, and its C atom bonds to a surface Si atom that is bonded to its site; the group's H moves to a surface Si atom that is two bonds from its site, and its C atom bonds to a surface Ge atom that is two bonds from its site; the group's H moves to a surface Si atom that is two bonds from its site, and its C atom bonds to a surface Si atom that is three or more bonds from its site; the group's H moves to a surface Si atom that is three or more bonds from its site, and its C atom bonds to a surface Si atom that is bonded to its site; the group's H moves to a surface Si atom that is three or more bonds from its site, and its C atom bonds to a surface Ge atom that is two bonds from its site; and 2 more. 5 of the lowest paths were then tried in DFT. A path, or another reaction altogether, may exist.", "zero_point_terms": "They are harmonic, from the vibrations of 14 atoms at and around the reacting bonds, with all the others held. Each is for r²SCAN+rVV10's own states, and needn't suit a method whose value is between others.", "warnings": "The optimiser's points go through the program's interface for dynamics, which can warn of a trajectory's energy whenever the search jumps to an unrelated structure. A real change of electronic state at a given structure shows against its single point, and is then listed as a doubt."}, "known_errors": ["This sort of step missed our check against measurements. Against a barrier that we estimated from the measured lifetime of SiH₃ on Si(001) and an assumed prefactor, with zero-point terms added and the lowest of our mechanisms, r²SCAN+rVV10 was 0.34 eV too low (36% of its size). On the same structures the error was 0.34 eV (37%) in HSE06-D3(BJ), 0.53 eV (56%) in rev-vdW-DF2, 0.40 eV (43%) in RPBE.", "In 94 random steps of this kind, a second search with two to four times the tries found a path more than 0.1 eV lower, or one with no barrier, in 6, where barriers averaged 1.0 eV. Six slower ones hadn't ended, and neither search can find a mechanism that wasn't among its routes.", "On our structures, mostly of non-metals, VASP's single points repeated 133 of r²SCAN+rVV10's barriers to 0.008 eV on average (1% of their mean size), and 159 reaction energies to 0.012 eV (1%). A finer k-mesh moved such values by under 0.01 eV on average (under 1%), and by 0.17 eV at most.", "Energies are electronic ones, extrapolated to no smearing, with no zero-point, thermal or entropy terms and no spin–orbit coupling. They hold for this slab and coverage, and the slab's size wasn't varied for this case."], "doubts": ["Some of these results are doubtful; see the notes after them."], "reacting_bonds": {"where_the_product's_search_began": "the group's H moves to a surface Si atom that is two bonds from its site, and its C atom bonds to a surface Si atom that is bonded to its site", "bonds_to_form": ["H149–Si15", "C146–Si12"], "bonds_to_break": ["C146–H149"], "bonds_free_to_break_or_stay": ["Si11–Si12"]}, "outcome": "No path for this step was found, so the barrier is unknown. One search ended thus: “A fragment took another site first.” The surface after the step is the product that the potential put first, relaxed by DFT. The lowest product found is another.", "values": [{"quantity": "barrier", "definition": "No path was found.", "eV": null}, {"quantity": "reaction energy", "definition": "The energy of the surface after the step less that of the surface before the step. It's negative where the step releases energy. The surface after is the lowest of 2 relaxed forms.", "eV": {"r²SCAN+rVV10": 0.32, "HSE06-D3(BJ)": 0.4, "rev-vdW-DF2": 0.28, "RPBE": 0.5}, "agreement": "The slab's 3 methods with dispersion agree on the sign, and span 0.12 eV, or 38% of r²SCAN+rVV10's value. RPBE, without dispersion, has the same sign as r²SCAN+rVV10.", "zero_point_term_to_add_eV": {"r²SCAN+rVV10": -0.08}}, {"quantity": "reaction energy to the lowest product found", "definition": "The same equation's energy, to the lowest product of a separate search over sites and conformers, which a learned potential proposed and DFT relaxed. No path to that product was calculated. This case's series take this value. Its route or site, before it relaxed: the group's H moves to a surface Si atom that is three or more bonds from its site, and its C atom bonds to a surface Si atom that is bonded to its site. In it Si8 is bonded to H148, Ge24, Ge20 and Ge7; Si11 is bonded to C146, Si27 and Ge23; Si12 is bonded to H145, C146, Ge24 and Ge28; C146 is bonded to H147, H149, Si11 and Si12; H148 is bonded to Si8.", "eV": {"r²SCAN+rVV10": 0.23, "HSE06-D3(BJ)": 0.3, "rev-vdW-DF2": 0.27, "RPBE": 0.48}, "agreement": "The slab's 3 methods with dispersion agree on the sign, and span 0.07 eV, or 30% of r²SCAN+rVV10's value. RPBE, without dispersion, has the same sign as r²SCAN+rVV10."}], "notes": ["Some of this surface's bare mixed dimers have Si up, as a row's tilts were started alternating. ", "HSE06-D3(BJ)'s values are less sure, since the program warned of the surface before the step and the surface after the step (dispersion reference change)."], "states": {"about": "All of these are r²SCAN+rVV10's, unless a key names another method. An atom's number is its place in the cell, and a bonded neighbour is any atom within about 1.3 times the sum of the covalent radii, which at a saddle can be a mere contact. Energies count from the surface before the step, with any arriving gas far away. Stiff vibrations are the harmonic ones above 1300 cm⁻¹, of the atoms around the reacting bonds alone. Bader's charges are left out where their basins were doubtful, and on a slab with covalent bonds between like atoms, where their signs can mislead. Löwdin's are on another scale, and are too positive by the electrons that their orbitals miss, as their mean shows. A slab's gap and edges are those of the whole thin slab at its k-points, surface states and underside included, so they aren't the material's own. Those points omit Γ, so they can overstate even the slab's gap, and serve only to compare states. The dipole is the whole cell's, and is positive where its positive end is on top.", "in_order": [{"state": "the surface before the step", "is": "a minimum", "energy_eV": 0.0, "lengths_Å": {"H149–Si15": 3.49, "C146–Si12": 3.55, "C146–H149": 1.09, "Si11–Si12": 2.4}, "stiff_vibrations_per_cm": [1444, 1447, 2162, 3020, 3102, 3109], "bonded_neighbours_Å": {"Si11": "C146 1.88, Si27 2.36, Si12 2.40, Ge23 2.40", "Si12": "H145 1.49, Ge24 2.38, Ge28 2.38, Si11 2.40", "Si15": "Si31 2.37, Si27 2.39, Ge16 2.38", "C146": "H149 1.09, H148 1.09, H147 1.09, Si11 1.88", "H149": "C146 1.09"}, "loewdin_charges_e": {"Si11": 0.38, "Si12": 0.21, "Si15": -0.13, "C146": -0.72, "H149": 0.22, "mean of all atoms": 0.03}, "gap_eV": {"r²SCAN+rVV10": 0.79, "HSE06-D3(BJ)": 1.18}, "band_edges_from_the_vacuum_eV": {"r²SCAN+rVV10": {"highest_filled": -5.12, "lowest_empty": -4.32}, "HSE06-D3(BJ)": {"highest_filled": -5.27, "lowest_empty": -4.09}}, "dipole_e_Å": -0.04}, {"state": "the surface after the step", "is": "a minimum", "energy_eV": 0.32, "lengths_Å": {"H149–Si15": 1.5, "C146–Si12": 1.92, "C146–H149": 4.21, "Si11–Si12": 3.11}, "stiff_vibrations_per_cm": [1368, 2133, 2156, 3007, 3072], "bonded_neighbours_Å": {"Si11": "C146 1.85, Si27 2.30, Ge23 2.33", "Si12": "H145 1.49, C146 1.92, Ge24 2.37, Ge28 2.38", "Si15": "H149 1.50, Si31 2.35, Si27 2.36, Ge16 2.51", "C146": "H148 1.09, H147 1.10, Si11 1.85, Si12 1.92", "H149": "Si15 1.50"}, "loewdin_charges_e": {"Si11": 0.58, "Si12": 0.51, "Si15": 0.15, "C146": -0.81, "H149": -0.05, "mean of all atoms": 0.03}, "gap_eV": {"r²SCAN+rVV10": 0.71, "HSE06-D3(BJ)": 1.08}, "band_edges_from_the_vacuum_eV": {"r²SCAN+rVV10": {"highest_filled": -5.05, "lowest_empty": -4.34}, "HSE06-D3(BJ)": {"highest_filled": -5.18, "lowest_empty": -4.1}}, "dipole_e_Å": -0.06}]}, "structures": {"about": "Positions in Å of the reacting groups and the atoms that hold them, with the vacuum along +z. The slab is periodic in its plane, so two bonded atoms may be printed a cell apart. The minima and saddles are r²SCAN+rVV10's.", "the surface before the step": "Si11 8.36 7.76 15.34; Si12 10.75 7.74 15.33; Si15 8.23 11.52 15.55; Ge16 10.51 11.59 14.86; Ge23 7.82 5.73 14.19; Ge24 11.49 5.82 14.13; Si27 7.85 9.69 14.07; Ge28 11.46 9.56 13.98; Si31 7.83 13.32 14.06; H145 11.36 7.81 16.69; C146 7.67 7.82 17.09; H147 6.57 7.82 17.06; H148 7.98 6.94 17.66; H149 8.00 8.71 17.61", "the surface after the step": "Si11 8.26 7.71 15.00; Si12 11.35 7.79 15.40; Si15 8.58 11.53 15.33; Ge16 11.06 11.57 15.71; Ge23 7.73 5.59 14.18; Ge24 11.56 5.81 14.12; Si27 7.81 9.73 14.00; Ge28 11.49 9.74 14.05; Si31 7.85 13.34 14.03; H145 12.39 7.80 16.47; C146 9.63 7.74 16.25; H147 9.57 8.66 16.86; H148 9.59 6.87 16.90; H149 7.79 11.52 16.60"}, "notes_on_the_results": {"doubts": ["The program warned of the lowest product in HSE06-D3(BJ) (dispersion reference change)."]}, "run_times": ["relaxations with the learned potential PET-MAD and D3(BJ) (149 atoms): 42 s on 8 vCPUs (AMD EPYC).", "r²SCAN+rVV10 relaxation in our DFT code, with the learned potential PET-MAD choosing the steps, 20 runs (149 to 151 atoms): 85 to 664 s each on 16 vCPUs (AMD EPYC, Intel Xeon).", "r²SCAN+rVV10 single point in our DFT code, with a search for lower electronic states, 17 runs (149 atoms): 236 to 730 s each on 16 vCPUs (AMD EPYC, AMD EPYC 9755, Intel Xeon, Intel Xeon 6975P-C).", "search for the step's paths with the learned potential PET-MAD and D3(BJ), 2 runs (149 atoms): 3,907 to 8,034 s each on 16 vCPUs (AMD EPYC).", "r²SCAN+rVV10 search for saddles and their ends in our DFT code, with the learned potential PET-MAD choosing the steps, 2 runs (149 atoms): 8,410 to 14,746 s each on 16 vCPUs (AMD EPYC).", "search for the lowest product with the learned potential PET-MAD and D3(BJ) (149 atoms): 541 s on 16 vCPUs (AMD EPYC).", "rev-vdW-DF2 single point in our DFT code, with a search for lower electronic states, 3 runs (149 atoms): 114 to 231 s each on 16 vCPUs (AMD EPYC, AMD EPYC 9755, Intel Xeon).", "RPBE single point in our DFT code, with a search for lower electronic states, 3 runs (149 atoms): 94 to 165 s each on 16 vCPUs (AMD EPYC, AMD EPYC 9755, Intel Xeon).", "HSE06-D3(BJ) single point in our DFT code, with a search for lower electronic states, 3 runs (149 atoms): 31 to 32 s each on one H100.", "r²SCAN+rVV10 force constants by finite differences in our DFT code, 2 runs (149 atoms): 2,117 to 2,891 s each on 16 vCPUs (AMD EPYC 9755, Intel Xeon)."]}